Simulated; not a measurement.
{"material": "amorphous Si₁₆Sb₁₂Te₄₉S₂₃", "family": "selector and phase-change alloys", "design": {"base": "Te", "second": "Si", "second_percent": 16, "third": "Sb", "third_percent": 12, "fourth": "S", "fourth_percent": 23}, "nominal_atomic_percent": {"S": 23.0, "Sb": 12.0, "Si": 16.0, "Te": 49.0}, "method": "One cell of this glass, which learned potentials quenched from the melt and DFT then relaxed. One cell's values scatter about the glass's. The melts were cooled under a load, which was chosen to bring six trial glasses near their measured densities. So fast a quench leaves more disorder than a real glass has, and the composition may really crystallise or unmix. VASP then calculated the cells in r²SCAN+rVV10 at one k-point, without spin. A learned potential proposes how the ions follow a strain or a field, and directions in which it slides are pinned. That can leave one cell's modulus a fifth too high. The moduli are Voigt's averages, an upper bound. Neighbours are counted within 0.4 Å of the sum of their covalent radii but not across four-membered rings, and their means are over the atoms. The mean bond length averages each kind of bond's median. The formation energy is from the elements' crystals and molecules, with no correction. The electrons' responses are plain r²SCAN's. The spectrum is of independent electrons on a finer mesh, with the empty bands raised by HSE06's shift. Tauc's line is fitted where α is 100,000 to 400,000 per cm. The index is at 1550 nm, from that spectrum alone. The index leaves out the defects' absorption, below the Tauc gap or under 0.25 eV in r²SCAN. A nearly gapless cell's index can be a fifth from the others'.", "check_against_measurements": {"summary": "Against measurements on chalcogenide films and glasses, this method's mean error, and its root-mean-square error in a change, were: density 3% low and 4% (32 cases, and 1 with no value); Young's modulus 14% low and 20% (32 cases); index 7% high and 11% (18 cases); dielectric constant κ 4% high and 24% (8 cases, and 2 with no value); Tauc gap 22% low and 29% (27 cases). Over amorphous materials of all sorts, they were 1% high and 2% for 50 bond lengths, and 1% high and 13% for 53 coordination numbers. Between like materials the Tauc gap did no better than predicting no change. There were too few cases to judge dielectric constant κ. No formation energy or thermal conductivity was compared.", "properties": {"density": {"bar": "met", "least_change_taken_as_resolved": "10%"}, "Young's modulus": {"bar": "missed, with an error in a change of 20%, against a bar of 13% and 44% for predicting no change", "least_change_taken_as_resolved": "22%"}, "refractive index": {"bar": "missed, with an error in a change of 11%, against a bar of 3.5% and 22% for predicting no change", "least_change_taken_as_resolved": "13%"}, "mean bond length": {"bar": "missed, with an error in a change of 2.7% among films, against a bar of 2% and 22% for predicting no change", "least_change_taken_as_resolved": "4%"}, "mean coordination number": {"bar": "missed, with an error in a change of 13% (15% among films), against a bar of 10% and 69% for predicting no change", "least_change_taken_as_resolved": "17%"}}, "failed": {"Tauc gap, between like materials": "an error in a change of 29%, against a bar of 9% and 24% for predicting no change"}}, "atoms_in_the_cell": {"S": 23, "Sb": 12, "Si": 16, "Te": 49}, "density_g_per_cm3": 4.42, "youngs_modulus_gpa": 16.84, "mean_coordination": 2.5, "mean_bond_length_angstrom": 2.537, "formation_energy_ev_per_atom": -0.179, "refractive_index": 3.233, "tauc_gap_ev": 0.917, "bulk_modulus_gpa": 13.398, "shear_modulus_gpa": 6.525, "hse06_gap_between_levels_at_gamma_ev": 1.014, "failures": ["It gave no response to a field. The electrons didn't reach self-consistency."], "structure_from_the_learned_potential": {"cubic_cell_side_angstrom": 14.783, "positions_angstrom": {"S": [[10.109, 7.155, 12.761], [0.113, 0.691, 11.624], [13.521, 6.518, 13.795], [8.995, 9.121, 5.266], [7.879, 5.166, 14.6], [10.702, 3.324, 8.61], [4.954, 5.619, 5.637], [13.951, 2.016, 8.745], [14.32, 11.789, 12.353], [7.801, 2.034, 7.254], [7.637, 1.689, 13.57], [11.986, 9.354, 0.27], [13.634, 13.004, 0.631], [7.536, 6.706, 3.365], [13.924, 13.255, 9.253], [10.233, 14.488, 0.048], [11.146, 0.607, 6.909], [6.561, 3.355, 3.76], [12.672, 5.425, 10.845], [10.898, 5.968, 1.22], [7.487, 4.147, 11.202], [9.803, 2.538, 1.638], [10.392, 3.792, 13.016]], "Sb": [[0.065, 14.322, 2.369], [12.041, 10.614, 2.755], [4.116, 11.307, 14.309], [1.29, 8.95, 12.425], [2.196, 3.869, 3.745], [6.52, 14.725, 7.607], [9.005, 9.327, 0.326], [1.118, 13.247, 11.095], [5.513, 2.933, 1.551], [6.044, 10.635, 3.073], [0.256, 5.283, 7.182], [14.652, 9.176, 6.188]], "Si": [[5.496, 7.678, 6.038], [12.257, 2.33, 7.511], [7.713, 7.405, 5.37], [5.883, 5.364, 3.728], [8.997, 9.516, 7.384], [5.432, 4.773, 11.478], [0.413, 12.138, 14.255], [13.435, 7.043, 9.636], [9.624, 1.503, 8.194], [12.481, 7.37, 0.678], [13.484, 0.353, 10.071], [11.412, 1.179, 1.082], [8.691, 1.062, 0.556], [8.268, 3.666, 13.119], [9.944, 5.557, 14.166], [12.176, 6.991, 12.2]], "Te": [[6.247, 12.387, 11.043], [4.963, 0.986, 11.72], [4.022, 12.388, 2.226], [3.263, 1.519, 2.514], [2.359, 13.709, 13.911], [3.374, 0.876, 9.426], [13.239, 3.459, 5.409], [5.295, 7.118, 12.377], [11.319, 12.18, 5.254], [10.944, 11.022, 7.799], [9.133, 14.697, 10.041], [6.918, 0.023, 2.005], [2.79, 6.701, 13.424], [4.617, 0.707, 5.658], [14.142, 12.618, 5.997], [1.165, 7.103, 9.486], [1.985, 12.796, 7.55], [2.401, 3.425, 9.388], [12.945, 2.284, 14.219], [14.057, 7.279, 2.623], [9.371, 11.373, 2.179], [1.648, 10.039, 8.313], [4.251, 5.58, 1.855], [12.542, 6.566, 7.362], [0.706, 1.804, 5.257], [0.617, 10.972, 4.145], [4.809, 4.705, 8.995], [1.567, 7.015, 5.392], [9.731, 11.186, 13.089], [1.307, 9.951, 0.361], [12.482, 9.052, 10.822], [5.362, 7.984, 8.526], [11.802, 8.13, 4.066], [11.43, 0.451, 11.502], [0.075, 4.219, 1.906], [6.429, 12.93, 13.681], [12.358, 0.362, 3.257], [9.454, 7.426, 8.753], [3.973, 3.28, 12.914], [8.405, 10.47, 10.868], [8.697, 5.595, 6.797], [8.75, 0.325, 4.097], [6.666, 10.466, 7.873], [4.081, 9.222, 4.622], [4.05, 12.787, 5.704], [0.654, 1.756, 0.565], [7.877, 13.076, 5.692], [6.045, 9.109, 0.686], [3.418, 10.4, 11.407]]}}, "structure_relaxed_by_dft": {"cubic_cell_side_angstrom": 14.953, "positions_angstrom": {"S": [[10.236, 7.289, 12.963], [0.25, 0.688, 11.66], [13.646, 6.644, 13.944], [9.13, 9.192, 5.314], [7.979, 5.302, 14.754], [10.894, 3.327, 8.613], [5.103, 5.641, 5.615], [14.148, 1.886, 8.775], [14.343, 11.943, 12.628], [7.988, 1.978, 7.268], [7.704, 1.818, 13.81], [12.105, 9.422, 0.369], [13.794, 13.052, 0.797], [7.649, 6.792, 3.366], [13.909, 13.355, 9.517], [10.298, 14.68, 0.019], [11.3, 0.503, 7.081], [6.693, 3.442, 3.533], [12.726, 5.524, 11.001], [11.027, 6.031, 1.218], [7.466, 4.128, 11.375], [10.014, 2.534, 1.658], [10.469, 3.892, 13.18]], "Sb": [[0.04, 14.431, 2.509], [12.208, 10.593, 2.78], [4.171, 11.481, 14.428], [1.408, 9.087, 12.555], [2.078, 3.908, 3.828], [6.727, 14.841, 7.661], [9.133, 9.456, 0.336], [0.967, 13.284, 11.248], [5.417, 3.056, 1.442], [6.124, 10.793, 3.127], [0.403, 5.384, 7.318], [14.882, 9.353, 6.422]], "Si": [[5.587, 7.721, 6.008], [12.429, 2.237, 7.594], [7.826, 7.481, 5.381], [5.996, 5.436, 3.681], [9.068, 9.59, 7.432], [5.471, 4.94, 11.573], [0.349, 12.21, 14.504], [13.585, 7.079, 9.782], [9.792, 1.51, 8.282], [12.622, 7.411, 0.702], [13.657, 0.354, 10.241], [11.551, 1.109, 1.081], [8.822, 1.146, 0.561], [8.346, 3.777, 13.294], [10.049, 5.655, 14.332], [12.281, 7.098, 12.356]], "Te": [[6.461, 12.551, 11.007], [4.735, 1.13, 12.289], [4.146, 12.591, 2.29], [3.263, 1.619, 2.669], [2.265, 13.812, 14.151], [3.794, 0.865, 9.619], [13.354, 3.393, 5.498], [5.516, 7.311, 12.437], [11.453, 12.225, 5.355], [10.86, 11.279, 7.934], [9.255, 0.057, 10.237], [7.005, 0.09, 1.956], [3.069, 6.99, 13.628], [4.694, 0.839, 5.923], [14.218, 12.756, 6.179], [1.141, 7.051, 9.657], [1.958, 13.027, 7.739], [2.609, 3.269, 9.304], [13.174, 2.036, 14.358], [14.232, 7.279, 2.652], [9.561, 11.45, 2.246], [1.862, 10.338, 8.367], [4.282, 5.696, 1.871], [12.785, 6.555, 7.472], [0.654, 1.752, 5.218], [0.63, 11.161, 4.362], [4.907, 4.804, 9.046], [1.595, 7.204, 5.521], [9.812, 11.249, 13.167], [1.218, 9.989, 0.365], [12.624, 9.121, 10.917], [5.408, 8.02, 8.519], [12.02, 8.104, 4.154], [11.587, 0.665, 11.65], [14.901, 4.153, 1.931], [6.44, 13.108, 13.66], [12.424, 0.216, 3.271], [9.608, 7.481, 8.77], [3.77, 3.625, 12.937], [8.393, 10.416, 11.032], [8.861, 5.683, 6.792], [8.786, 0.303, 4.092], [6.719, 10.482, 7.911], [4.184, 9.223, 4.537], [3.613, 13.338, 5.393], [0.729, 1.696, 0.675], [7.894, 13.203, 5.634], [6.207, 9.356, 0.666], [3.538, 10.599, 11.616]]}}, "run_times": ["melt and quench on a learned NEP in LAMMPS, and an anneal on PET-MAD-S 1.6, 6 runs (100 atoms): 881 to 941 s each on 4 vCPUs (AMD EPYC).", "r²SCAN+rVV10 relaxation in VASP, 6 runs (100 atoms): 588 to 1,110 s each on 16 vCPUs (AMD EPYC, Intel Xeon).", "r²SCAN response to a field in VASP, with no result, 2 runs: 91 to 5,893 s each on 16 vCPUs (AMD EPYC).", "r²SCAN+rVV10 elastic constants in VASP, 6 runs (100 atoms): 715 to 1,676 s each on 16 vCPUs (AMD EPYC).", "HSE06 levels in VASP, 4 runs (100 atoms): 155 to 223 s each on 16 vCPUs (AMD EPYC, Intel Xeon).", "r²SCAN optical spectrum in VASP, 4 runs (100 atoms): 627 to 911 s each on 16 vCPUs (AMD EPYC, Intel Xeon).", "r²SCAN response to a field in VASP, 2 runs (100 atoms): 2,946 to 4,643 s each on 16 vCPUs (AMD EPYC).", "r²SCAN+rVV10 force constants in VASP, 2 runs (100 atoms): 517 to 568 s each on 16 vCPUs (AMD EPYC)."]}